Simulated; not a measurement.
{"formula": "Nb2AlB6", "space_group": "P6/mmm", "property": "Bader charges", "method": {"name": "r²SCAN, with Bader's analysis of the density", "program": "our DFT code", "known_error": "In our tests on over 100 crystals, our DFT code's and VASP's mean charges of an element differed by 0.01 e in the median, and by about 0.3 e at most, in perchlorates, where our DFT code's match a calculation with all the electrons."}, "notes": ["A Bader charge is not an oxidation state: in a salt it's usually smaller, and in an alloy it also counts how the atoms share the space.", "Our own script averages the atoms' charges, and gives any maximum of the density on a bond between two like atoms of a non-metal or metalloid to those atoms.", "Electrons between the atoms, as in an electride, count as an atom's unless the density has a maximum there."], "caution": "The crystal's structure or ground state is in some doubt; see the notes after the results.", "structure": {"cell": {"a": 5.288, "c": 3.325}, "sites": [["Nb", "2c", "1/3", "2/3", 0], ["Al", "1a", 0, 0, 0], ["B", "6k", 0.3293, 0, 0.5]], "relaxed_in": "r²SCAN", "starting_structure": "a calculated one from the Alexandria database"}, "values": {"mean_charges_e": {"Nb": 1.39, "Al": 2.41, "B": -0.86}, "mean_basin_volumes_Å3": {"Nb": 11.5, "Al": 4.0, "B": 8.9}}, "ground_state": {"method": "r²SCAN", "program": "our DFT code", "energy_above_hull_meV_per_atom": 64, "magnetic_order": "none"}, "notes_on_the_results": {"notes": ["The remaining notes are on the crystal's structure and ground state.", "Another structure of this formula, one from the Materials Project in space group P6/mmm too but with its atoms arranged differently, lies 21 meV per atom below the crystal."]}, "run_times": {"this_property": ["Our DFT code, r²SCAN single point with Bader charges (9 atoms, 1,500 k-points): 15 s on 4 vCPUs (AMD EPYC)."]}}